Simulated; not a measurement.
{"formula": "ThRh4B4", "space_group": "P4_2/nmc", "property": "surface energy and work function", "of": {"face": "(1 0 0)", "termination": "half a plane of Rh, with B at 0.44 Å beneath it as cut"}, "method": {"name": "r²SCAN on a slab", "program": "dft", "known_error": "In our r²SCAN tests, work functions were 0.2 eV too low on average and up to 0.7 (37 faces of 16 crystals), and five elements' mean surface energies within 21% of measurement; compounds' are untested."}, "notes": ["The surface stress is rough: in our test on one face of a metal, it went from 0.8 to 1.9 N/m with the mesh and the thickness.", "The cut leaves half of one plane on each side, and a face that ends in a whole plane can have very different values.", "The cut breaks 22.2 Rh–B (2.22 to 2.29 Å), 17.3 Th–Rh (3.00 to 3.19 Å), 14.8 Rh–Rh (2.67 to 3.12 Å) and 14.8 Th–B (3.05 to 3.17 Å) bonds per nm², for the two new faces together.", "The slab is bare and stoichiometric. A learned potential (PET-OMat) chose its cut and starting positions, from which r²SCAN relaxed it. A reconstruction may have been missed, and no other thickness was tried.", "The values leave out spin–orbit coupling."], "values": {"surface_energy_J_per_m2": 2.2, "work_function_eV": 4.22, "tensile_surface_stress_averaged_over_directions_N_per_m": 1.5, "outer_atoms_move_out_from_slab_middle_A": {"Rh": -0.14}}, "structure": {"origin_choice": 2, "cell": {"a": 5.362, "c": 7.549}, "sites": [["Th", "2a", 0.75, 0.25, 0.75], ["Rh", "8g", 0.25, 0.0008, 0.6054], ["B", "8g", 0.25, 0.0827, 0.9028]], "relaxed_in": "r²SCAN", "starting_structure": "a calculated one from the Materials Project", "slab": {"atoms": 72, "thickness_A": 10.7, "surface_cell": {"a": 5.36, "b": 15.1, "gamma": 90.0}}}, "ground_state": {"method": "r²SCAN", "program": "dft", "energy_above_hull_meV_per_atom": 46, "magnetic_order": "none"}, "notes_on_the_results": {"notes": ["Another cut of this face gives 2.24 J/m², as the mean of its two sides."]}, "run_times": {"this_property": ["The learned potential PET-OMat, first guess at the structure, which DFT may not use (18 atoms): 11 s on 4 vCPUs (AMD EPYC).", "The learned potential PET-OMat, screening and relaxations of candidate slabs, 4 runs: from 78 s (at most 112 atoms, 1 face) to 5.0 min (at most 112 atoms, 12 faces) on 16 vCPUs (AMD EPYC), summing to 12 min.", "r²SCAN relaxation in a fixed cell, 6 runs (cell with vacuum): from 63 s (36 atoms, 49 k-points, 7 steps) to 2.8 min (72 atoms, 25 k-points, 6 steps) on 16 vCPUs (Intel Xeon), summing to 12 min.", "r²SCAN single point, 11 runs: from 19 s (36 atoms, 576 k-points) to 2.5 min (72 atoms, 44 k-points, cell with vacuum) on 16 vCPUs, summing to 11 min.", "Together these used 9.5 vCPU-hours.", "These runs were for 6 cuts of its faces together."]}}